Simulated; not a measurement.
{"formula": "V4AuC2As", "space_group": "P-6m2", "property": "optical response and colour of a metal", "method": {"name": "r²SCAN", "program": "dft", "known_error": "In our tests on 21 metals, its reflectance near 633 nm missed the measured one by 4 percentage points in the median, but by 19 to 28 in copper, TiN and AuAl₂, and in an earlier test by 38 in VN."}, "notes": ["The spectrum is that of independent particles, without local fields or spin–orbit coupling. The free electrons' damping isn't calculated, but taken as 0.1 eV. The transitions between bands are smeared by 0.1 eV, and their lifetimes, which would smooth peaks and dips, are left out.", "A reflectance is a flat surface's at normal incidence, and the colour is that of its mirror reflection in daylight. They and ε are means over polarisations. The film is free-standing and has that mean ε, and the sunlight is AM1.5G. The sphere is far smaller than the wavelength, and a value for a range is a mean over photon energy.", "These are the figures of the magnetic order that is given, and can change much with that order. The plasma energy and colour can be far off if the moments are false.", "The lowest plasmon is taken as the first energy at which ε₁ rises through zero with an ε₂ under 2, or under 5 if that zero is sharp. The strongest peak of energy loss can lie far higher. Over 8 eV ε₁ often grazes zero, so the plasmon can be many eV wide, and another zero could have counted. Its energy hasn't been tested against measurement."], "caution": "The crystal's structure or ground state is in some doubt; see the notes after the results.", "values": {"unscreened_plasma_energy_of_free_electrons_eV": 2.96, "least_unscreened_plasma_energy_over_polarisations_eV": 2.71, "polarisation_of_plasmon_and_onset": "across c", "lowest_plasmon_eV": 16.79, "interband_onset_eV": null, "reflectance_percent": {"450 nm": 52, "550 nm": 60, "633 nm": 58, "650 nm": 58}, "permittivity_at_633_nm": {"ε1": 0.22, "ε2": 24}, "interband_ε2": {"0.5 eV": 77, "0.75 eV": 52, "1 eV": 50, "1.25 eV": 43, "1.5 eV": 31, "2 eV": 24, "3 eV": 9.2, "5 eV": 14}, "colour_CIELAB": {"L*": 81, "a*": -4, "b*": 7, "C*": 8}, "sunlight_absorbed_by_an_opaque_piece_percent": 40, "daylight_through_a_10_nm_film_percent": 19, "width_of_hyperbolic_range_eV": 0.0, "absorption_of_a_small_sphere_in_water_um2_per_um3": {"400 to 700 nm": 17, "700 to 1350 nm": 4.2}, "mean_interband_ε2_from_800_to_2500_nm": 49}, "structure": {"cell": {"a": 3.033, "c": 12.174}, "sites": [["V", "2g", 0, 0, 0.3519], ["V", "2h", "1/3", "2/3", 0.1806], ["Au", "1a", 0, 0, 0], ["C", "2i", "2/3", "1/3", 0.2624], ["As", "1d", "1/3", "2/3", 0.5]], "relaxed_in": "r²SCAN", "starting_structure": "a calculated one from the Open Quantum Materials Database"}, "ground_state": {"method": "r²SCAN", "program": "dft", "energy_above_hull_meV_per_atom": 52, "magnetic_order": "ferromagnetic", "kind_of_order_is_decided_in_this_method": false}, "notes_on_the_results": {"notes": ["The free electrons' plasma energy is 2.96 eV (3.1 across c and 2.7 along c). The plasmon is given for light polarised across c, where the crystal conducts best. That polarisation's ε₁ first rises through zero at 0.46 eV, but with an ε₂ of 64 that is too damped to count as a plasmon. The lowest zero that is sharp, or has little loss, is the plasmon at 16.79 eV.", "Up to 8 eV, the mean ε₂ of the transitions between bands has a local peak of 16 at 4.7 eV. For light polarised across c, the ε₂ of the transitions between bands is already over 1 at 0.3 eV, the lowest energy that is looked at, so no onset is given. A clear window, in which it stays under 1 just above the plasmon, is looked for only where the plasmon lies under 5 eV.", "At 633 nm, by axis, ε is 7.0 + 25i across c and −13 + 24i along c. Depending on the polarisation, it reflects 53% across c and 68% along c, a contrast of 15 points.", "Between 0.5 and 5 eV, a small sphere of it in water absorbs with its most prominent peak at 2.88 eV, where its cross-section for each volume is 30 μm² per μm³ and ε is −3.6 + 8.4i for the polarisation that absorbs most. The sphere's plasmon needs ε₁ near −3.5 and a small ε₂.", "From 4.72 eV to 5.56 eV, ε₁ is negative for one polarisation and positive for another, and that is the widest of several such stretches. But to count as hyperbolic it has to be larger in size than ε₂ in both, and no such range is 0.05 eV wide. Within that stretch it comes nearest at 5.37 eV, where ε is −3.2 + 14i across c and 3.9 + 17i along c.", "The remaining notes are on the crystal's structure and ground state.", "The magnetic order is undecided, since the lowest states are too close to rank with confidence. DFT often gives a metal weak moments that the real one lacks, so this one's may not be real."]}, "run_times": {"this_property": ["r²SCAN single point with independent-particle optics (8 atoms, 1,024 k-points, 102 bands, k·p interpolation between the k-points, spin-polarised): 2.3 min on 4 vCPUs (AMD EPYC)."]}}